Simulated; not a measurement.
{"formula": "KDy2Cl7", "space_group": "P2_1/c", "property": "large polarons", "method": {"name": "r²SCAN+rVV10, by Fröhlich's model and Feynman's solution of it, from the band masses, the Born charges and the vibrations at Γ, with the response to a field in r²SCAN", "program": "our DFT code", "known_error": "In our tests on six simple semiconductors and halides, the electrons' coupling lay within 20% of the value that follows from measurements in five (listed by Devreese, arXiv:cond-mat/0004497) and was half of it in CuCl (whose measured phonon we took from memory), and holes, edges of d or f bands and compounds of Pb, Bi or Po weren't tested; none of those tests used our PAW files with 4f in the core."}, "notes": ["With 4f held in the core, the band edges are those of the other electrons, and the real crystal may have a 4f level between them.", "Masses are in electron masses, at the polar phonons' energy from each band edge, and α is the Fröhlich coupling. The model leaves out short-range forces, which can trap a carrier whatever its α.", "The remaining notes are on the crystal's structure and ground state.", "Dy is calculated as trivalent, with its 4f electrons held in the core, so their moment and levels are left out. Its PAW file is pslibrary's, regenerated with an added f projector that was set by agreement with VASP.", "The gap in r²SCAN+rVV10 is usually too narrow, but the 4f levels that are left out, above all Pr's and Tb's, can really lie inside a wide gap, and make the real one narrower still."], "caution": "Some of these results are doubtful; see the notes after them.", "values": {"electron_frohlich_coupling": 6.49, "electron_polaron_binding_meV": null, "electron_polaron_mass_m_e": null, "hole_frohlich_coupling": null, "hole_polaron_binding_meV": null, "hole_polaron_mass_m_e": null, "mean_longitudinal_polar_phonon_meV": 23}, "structure": {"cell": {"a": 6.82, "b": 12.525, "c": 12.459, "beta": 90.4}, "sites": [["K", "4e", 0.3018, 0.2089, 0.4591], ["Dy", "4e", 0.2097, 0.6614, 0.7532], ["Dy", "4e", 0.2872, 0.5363, 0.2626], ["Cl", "4e", 0.0153, 0.6713, 0.3349], ["Cl", "4e", 0.0627, 0.067, 0.6217], ["Cl", "4e", 0.0605, 0.0918, 0.8852], ["Cl", "4e", 0.2357, 0.6844, 0.0994], ["Cl", "4e", 0.4222, 0.5223, 0.8716], ["Cl", "4e", 0.4556, 0.5707, 0.6132], ["Cl", "4e", 0.5072, 0.7085, 0.3197]], "relaxed_in": "r²SCAN+rVV10", "starting_structure": "a measured one from the Crystallography Open Database"}, "ground_state": {"method": "r²SCAN+rVV10", "program": "our DFT code", "energy_above_hull_meV_per_atom": 0, "magnetic_order_without_4f_moments": "none"}, "notes_on_the_results": {"notes": ["ε∞ is 3.00 and ε₀ is 7.01, and 1/ε∞ − 1/ε₀, as a mean over directions, is 0.190. The longitudinal polar modes that screen most lie between 9 and 35 meV. One mean stands for them only roughly.", "Electrons, at Γ: the conductivity mass is 1.9, and α uses ⟨√m⟩² = 1.8. Summed over the polar modes, α is 6.49, and with a mean phonon of 23 meV the length √(ħ/2mω) is 9.4 Å. The polaron is bound by 172 meV, and its mass is 19. The polaron's binding and mass count as no value, since so strongly coupled a carrier may well trap itself and hop, which a large polaron's model doesn't describe.", "Holes, at Γ: by our interpolation, one of their bands is flat, or curves the other way, in some direction, so no mass is given, and the model isn't applied.", "Each band within 0.12 eV of an edge is calculated out to 0.4 Å⁻¹ from it, and interpolated smoothly between the calculated directions. The conductivity mass is from the carriers' mean squared speed in those bands, by Boltzmann's weights. Their kT is set to two fifths of the phonons' energy, so that a parabolic band's current would be carried at that energy.", "For the coupling and the range of masses, a band is taken as a parabola in each direction, which understates α and the polaron's mass where it flattens further out. Where it doesn't reach the phonons' energy, the parabola is fitted where it comes nearest to that, and is rough. In the coupling, a split-off band counts by its Boltzmann factor at 300 K, or is left out if it's over 0.04 eV away and flat in some direction. A polaron's mass is the conductivity mass times the factor that Feynman's whole solution gives for the ellipsoid that best fits its band.", "The lowest vibration at Γ, at 16 cm⁻¹, is too near zero to tell whether the crystal would distort.", "The remaining notes are on the crystal's structure and ground state.", "The crystal's relaxation moved far from the starting structure."]}, "run_times": {"this_property": ["Our DFT code, r²SCAN+rVV10 finite-difference Γ-point phonons with their ground state (40 atoms, 8 k-points): 4.8 h on 16 vCPUs (Intel Xeon).", "Our DFT code, r²SCAN DFPT permittivity and Born charges with their ground state (40 atoms, 8 k-points, 48-point k-mesh for the field's response in a reduced basis): 13 min on 16 vCPUs (Intel Xeon).", "Our DFT code, r²SCAN+rVV10 single point with band energies (40 atoms, 8 k-points, bands at 105 k-points): 94 s on 16 vCPUs (Intel Xeon).", "Our DFT code, r²SCAN+rVV10 single point with band energies (40 atoms, 8 k-points, bands at 169 k-points): 2.0 min on 16 vCPUs (Intel Xeon).", "Together these used 80 vCPU-hours."]}}